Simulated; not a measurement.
{"formula": "Cs2NaSnOF5", "space_group": "I4mm", "property": "band gap", "method": {"name": "HSE06, without phonons or spin–orbit coupling, but for the values that name the coupling", "program": "dft", "known_error": "In our tests on crystals other than halides to which it gave 4 to 6 eV, HSE06 missed 14 measured band gaps by 0.4 eV on average, nearly always too narrow, and 28 edges of absorption by as much, either way."}, "notes": ["The change that spin–orbit coupling makes to the gap is from HSE06 made self-consistent with it."], "structure": {"cell": {"a": 6.182, "c": 9.433}, "sites": [["Cs", "4b", 0, 0.5, 0], ["Na", "2a", 0, 0, 0.2097], ["Sn", "2a", 0, 0, 0.7689], ["O", "2a", 0, 0, 0.9706], ["F", "2a", 0, 0, 0.5562], ["F", "8c", 0.2338, 0.2338, 0.7449]], "relaxed_in": "r²SCAN", "starting_structure": "a calculated one from the Open Quantum Materials Database"}, "values": {"band_gap_eV": 4.62, "gap_type": "direct", "valence_top_at": "Γ", "conduction_bottom_at": "Γ", "least_direct_gap_eV": 4.62, "band_gap_with_spin_orbit_eV": 4.62, "least_direct_gap_with_spin_orbit_eV": 4.62}, "ground_state": {"method": "r²SCAN", "program": "dft", "energy_above_hull_meV_per_atom": 48, "band_gap_eV": 3.54, "band_gap_with_spin_orbit_eV": 3.54, "magnetic_order": "none"}, "run_times": {"this_property": ["HSE06 single point with band energies (10 atoms, 3×3×3 k-mesh, bands at 3 k-points): 13 s on 16 vCPUs (Intel Xeon).", "HSE06 single point (10 atoms, 3×3×3 k-mesh): 11 s on 16 vCPUs (Intel Xeon).", "HSE06+SOC single point (10 atoms, 3×3×3 k-mesh): 67 s on 16 vCPUs (Intel Xeon).", "Together these used 24 vCPU-minutes."]}}